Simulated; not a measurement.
{"series": "A molecule breaks one of a surface atom's bonds (the etchant: HF; the surface: Si₀.₅Ge₀.₅(100)-(2×1), with one H on each dimer atom; the site: 2; the bond: to H; the atom's end groups: H; the atom's bonds to the solid: 3)", "what_changes": "the proton's relay", "about": "These values are gathered from the members' own records, and the series may have further members that aren't given here. A pair of members is compared in the methods that have both. The methods disagree on it if two put it in opposite orders, each by more than any stated margin, and it's otherwise too close to tell if one is within that margin. Signs are counted likewise. A percentage is null where the mean size is within the margin. Agreement between methods doesn't show that they're right.", "quantities": [{"quantity": "the barrier from the lowest earlier minimum on the surface to the saddle, in eV", "methods_and_checks": ["Plane-wave PAW DFT on slabs in the DFT code, with no zero-point terms. A learned potential proposed the structures, r²SCAN+rVV10 converged them, and any other method is a single point on those. Where 17 saddles from the same search were set against experiments, mostly for small molecules on silicon and metals, r²SCAN+rVV10's energy from the gas was off by 0.38 eV on average (70% of their mean size), and too low in 16. Against seven measured activation energies of eliminations from silanes, halodisilanes and germanes in the gas, r²SCAN+rVV10 with zero-point terms was off by 0.18 eV on average (8%), and missed our mark on the changes between like reactions (0.28 eV off, or about 100% of their mean size). On those molecules ωB97M-V (7%) and CCSD(T) (5%) met our marks. The highest step of one atom's removal didn't predict the measured activation energies of eight whole etches of Si and SiO₂, and missed our mark. Three of those, all by halogens or their atoms, had a stage for which no path to a stable product was found, and the other five were off by 0.8 eV on average (about 80%). RPBE has no dispersion term, so can put a state that dispersion binds, as it does a large adsorbed molecule, far too high. The methods' agreement is therefore also counted without it. A value “on a cluster” is a hybrid's on the slab, corrected to the named method on a cluster that is cut from it, and so isn't independent of that hybrid's."], "members": [{"member": "HF", "note": "Its own record lists a doubt.", "r²SCAN+rVV10": 1.14, "CCSD(T) on a cluster": 1.6, "HSE06-D3(BJ)": 1.3, "rev-vdW-DF2": 1.01, "RPBE": 1.17, "ωB97M-V": 1.43}, {"member": "H₂O", "note": "Its own record lists a doubt.", "r²SCAN+rVV10": 1.01, "CCSD(T) on a cluster": 1.39, "HSE06-D3(BJ)": 1.13, "rev-vdW-DF2": 0.93, "RPBE": 0.94, "ωB97M-V": 1.3}, {"member": "none", "note": "Its own record lists a doubt.", "r²SCAN+rVV10": 1.31, "CCSD(T) on a cluster": 1.62, "HSE06-D3(BJ)": 1.43, "rev-vdW-DF2": 1.21, "RPBE": 1.3, "ωB97M-V": 1.49}], "agreement": {"margin": 0.03, "all methods but CCSD(T) on a cluster and RPBE": {"on_each_member's_sign": {"agree": 3, "disagree": 0}, "on_each_pair's_order": {"agree": 3, "disagree": 0}}, "all methods": {"on_each_member's_sign": {"agree": 3, "disagree": 0}, "on_each_pair's_order": {"agree": 2, "disagree": 0, "too_close_to_tell": 1}}, "HSE06-D3(BJ) against r²SCAN+rVV10": {"on_each_member's_sign": {"agree": 3, "disagree": 0}, "on_each_pair's_order": {"agree": 3, "disagree": 0}, "mean_difference": 0.133, "mean_absolute_difference_as_percent_of_the_mean_size": 11.6, "mean_absolute_difference_in_changes_between_members_as_percent_of_their_mean_size": 13.3}, "rev-vdW-DF2 against r²SCAN+rVV10": {"on_each_member's_sign": {"agree": 3, "disagree": 0}, "on_each_pair's_order": {"agree": 3, "disagree": 0}, "mean_difference": -0.103, "mean_absolute_difference_as_percent_of_the_mean_size": 9.0, "mean_absolute_difference_in_changes_between_members_as_percent_of_their_mean_size": 16.7}, "ωB97M-V against r²SCAN+rVV10": {"on_each_member's_sign": {"agree": 3, "disagree": 0}, "on_each_pair's_order": {"agree": 3, "disagree": 0}, "mean_difference": 0.253, "mean_absolute_difference_as_percent_of_the_mean_size": 22.0, "mean_absolute_difference_in_changes_between_members_as_percent_of_their_mean_size": 36.7}, "CCSD(T) on a cluster against r²SCAN+rVV10": {"on_each_member's_sign": {"agree": 3, "disagree": 0}, "on_each_pair's_order": {"agree": 2, "disagree": 0, "too_close_to_tell": 1}, "mean_difference": 0.383, "mean_absolute_difference_as_percent_of_the_mean_size": 33.2, "mean_absolute_difference_in_changes_between_members_as_percent_of_their_mean_size": 50.0}, "RPBE against r²SCAN+rVV10": {"on_each_member's_sign": {"agree": 3, "disagree": 0}, "on_each_pair's_order": {"agree": 3, "disagree": 0}, "mean_difference": -0.0167, "mean_absolute_difference_as_percent_of_the_mean_size": 3.2, "mean_absolute_difference_in_changes_between_members_as_percent_of_their_mean_size": 33.3}}}, {"quantity": "the largest rise on the whole way from the reactants to the products, any desorption included, in eV", "methods_and_checks": ["Plane-wave PAW DFT on slabs in the DFT code, with no zero-point terms. A learned potential proposed the structures, r²SCAN+rVV10 converged them, and any other method is a single point on those. Where 17 saddles from the same search were set against experiments, mostly for small molecules on silicon and metals, r²SCAN+rVV10's energy from the gas was off by 0.38 eV on average (70% of their mean size), and too low in 16. Against seven measured activation energies of eliminations from silanes, halodisilanes and germanes in the gas, r²SCAN+rVV10 with zero-point terms was off by 0.18 eV on average (8%), and missed our mark on the changes between like reactions (0.28 eV off, or about 100% of their mean size). On those molecules ωB97M-V (7%) and CCSD(T) (5%) met our marks. The highest step of one atom's removal didn't predict the measured activation energies of eight whole etches of Si and SiO₂, and missed our mark. Three of those, all by halogens or their atoms, had a stage for which no path to a stable product was found, and the other five were off by 0.8 eV on average (about 80%). RPBE has no dispersion term, so can put a state that dispersion binds, as it does a large adsorbed molecule, far too high. The methods' agreement is therefore also counted without it. A value “on a cluster” is a hybrid's on the slab, corrected to the named method on a cluster that is cut from it, and so isn't independent of that hybrid's."], "members": [{"member": "HF", "note": "Its own record lists a doubt.", "r²SCAN+rVV10": 1.14, "CCSD(T) on a cluster": 1.6, "HSE06-D3(BJ)": 1.3, "rev-vdW-DF2": 1.01, "RPBE": 1.17, "ωB97M-V": 1.43}, {"member": "H₂O", "note": "Its own record lists a doubt.", "r²SCAN+rVV10": 1.01, "CCSD(T) on a cluster": 1.39, "HSE06-D3(BJ)": 1.13, "rev-vdW-DF2": 0.93, "RPBE": 1.0, "ωB97M-V": 1.3}, {"member": "none", "note": "Its own record lists a doubt.", "r²SCAN+rVV10": 1.31, "CCSD(T) on a cluster": 1.62, "HSE06-D3(BJ)": 1.43, "rev-vdW-DF2": 1.21, "RPBE": 1.34, "ωB97M-V": 1.49}], "agreement": {"margin": 0.03, "all methods but CCSD(T) on a cluster and RPBE": {"on_each_member's_sign": {"agree": 3, "disagree": 0}, "on_each_pair's_order": {"agree": 3, "disagree": 0}}, "all methods": {"on_each_member's_sign": {"agree": 3, "disagree": 0}, "on_each_pair's_order": {"agree": 2, "disagree": 0, "too_close_to_tell": 1}}, "HSE06-D3(BJ) against r²SCAN+rVV10": {"on_each_member's_sign": {"agree": 3, "disagree": 0}, "on_each_pair's_order": {"agree": 3, "disagree": 0}, "mean_difference": 0.133, "mean_absolute_difference_as_percent_of_the_mean_size": 11.6, "mean_absolute_difference_in_changes_between_members_as_percent_of_their_mean_size": 13.3}, "rev-vdW-DF2 against r²SCAN+rVV10": {"on_each_member's_sign": {"agree": 3, "disagree": 0}, "on_each_pair's_order": {"agree": 3, "disagree": 0}, "mean_difference": -0.103, "mean_absolute_difference_as_percent_of_the_mean_size": 9.0, "mean_absolute_difference_in_changes_between_members_as_percent_of_their_mean_size": 16.7}, "ωB97M-V against r²SCAN+rVV10": {"on_each_member's_sign": {"agree": 3, "disagree": 0}, "on_each_pair's_order": {"agree": 3, "disagree": 0}, "mean_difference": 0.253, "mean_absolute_difference_as_percent_of_the_mean_size": 22.0, "mean_absolute_difference_in_changes_between_members_as_percent_of_their_mean_size": 36.7}, "CCSD(T) on a cluster against r²SCAN+rVV10": {"on_each_member's_sign": {"agree": 3, "disagree": 0}, "on_each_pair's_order": {"agree": 2, "disagree": 0, "too_close_to_tell": 1}, "mean_difference": 0.383, "mean_absolute_difference_as_percent_of_the_mean_size": 33.2, "mean_absolute_difference_in_changes_between_members_as_percent_of_their_mean_size": 50.0}, "RPBE against r²SCAN+rVV10": {"on_each_member's_sign": {"agree": 3, "disagree": 0}, "on_each_pair's_order": {"agree": 3, "disagree": 0}, "mean_difference": 0.0167, "mean_absolute_difference_as_percent_of_the_mean_size": 2.0, "mean_absolute_difference_in_changes_between_members_as_percent_of_their_mean_size": 13.3}}}, {"quantity": "the saddle's energy from the gas, in eV", "methods_and_checks": ["Plane-wave PAW DFT on slabs in the DFT code, with no zero-point terms. A learned potential proposed the structures, r²SCAN+rVV10 converged them, and any other method is a single point on those. Where 17 saddles from the same search were set against experiments, mostly for small molecules on silicon and metals, r²SCAN+rVV10's energy from the gas was off by 0.38 eV on average (70% of their mean size), and too low in 16. Against seven measured activation energies of eliminations from silanes, halodisilanes and germanes in the gas, r²SCAN+rVV10 with zero-point terms was off by 0.18 eV on average (8%), and missed our mark on the changes between like reactions (0.28 eV off, or about 100% of their mean size). On those molecules ωB97M-V (7%) and CCSD(T) (5%) met our marks. The highest step of one atom's removal didn't predict the measured activation energies of eight whole etches of Si and SiO₂, and missed our mark. Three of those, all by halogens or their atoms, had a stage for which no path to a stable product was found, and the other five were off by 0.8 eV on average (about 80%). RPBE has no dispersion term, so can put a state that dispersion binds, as it does a large adsorbed molecule, far too high. The methods' agreement is therefore also counted without it. A value “on a cluster” is a hybrid's on the slab, corrected to the named method on a cluster that is cut from it, and so isn't independent of that hybrid's."], "members": [{"member": "HF", "note": "Its own record lists a doubt.", "r²SCAN+rVV10": 0.55, "CCSD(T) on a cluster": 1.14, "HSE06-D3(BJ)": 0.82, "rev-vdW-DF2": 0.53, "RPBE": 1.15, "ωB97M-V": 0.92}, {"member": "H₂O", "note": "Its own record lists a doubt.", "r²SCAN+rVV10": 0.2, "CCSD(T) on a cluster": 0.73, "HSE06-D3(BJ)": 0.45, "rev-vdW-DF2": 0.26, "RPBE": 1.0, "ωB97M-V": 0.57}, {"member": "none", "note": "Its own record lists a doubt.", "r²SCAN+rVV10": 1.07, "CCSD(T) on a cluster": 1.43, "HSE06-D3(BJ)": 1.24, "rev-vdW-DF2": 1.02, "RPBE": 1.34, "ωB97M-V": 1.28}], "agreement": {"margin": 0.03, "all methods but CCSD(T) on a cluster and RPBE": {"on_each_member's_sign": {"agree": 3, "disagree": 0}, "on_each_pair's_order": {"agree": 3, "disagree": 0}}, "all methods": {"on_each_member's_sign": {"agree": 3, "disagree": 0}, "on_each_pair's_order": {"agree": 3, "disagree": 0}}, "HSE06-D3(BJ) against r²SCAN+rVV10": {"on_each_member's_sign": {"agree": 3, "disagree": 0}, "on_each_pair's_order": {"agree": 3, "disagree": 0}, "mean_difference": 0.23, "mean_absolute_difference_as_percent_of_the_mean_size": 37.9, "mean_absolute_difference_in_changes_between_members_as_percent_of_their_mean_size": 11.5}, "rev-vdW-DF2 against r²SCAN+rVV10": {"on_each_member's_sign": {"agree": 3, "disagree": 0}, "on_each_pair's_order": {"agree": 3, "disagree": 0}, "mean_difference": -0.00333, "mean_absolute_difference_as_percent_of_the_mean_size": 7.1, "mean_absolute_difference_in_changes_between_members_as_percent_of_their_mean_size": 12.6}, "ωB97M-V against r²SCAN+rVV10": {"on_each_member's_sign": {"agree": 3, "disagree": 0}, "on_each_pair's_order": {"agree": 3, "disagree": 0}, "mean_difference": 0.317, "mean_absolute_difference_as_percent_of_the_mean_size": 52.2, "mean_absolute_difference_in_changes_between_members_as_percent_of_their_mean_size": 18.4}, "CCSD(T) on a cluster against r²SCAN+rVV10": {"on_each_member's_sign": {"agree": 3, "disagree": 0}, "on_each_pair's_order": {"agree": 3, "disagree": 0}, "mean_difference": 0.493, "mean_absolute_difference_as_percent_of_the_mean_size": 81.3, "mean_absolute_difference_in_changes_between_members_as_percent_of_their_mean_size": 26.4}, "RPBE against r²SCAN+rVV10": {"on_each_member's_sign": {"agree": 3, "disagree": 0}, "on_each_pair's_order": {"agree": 3, "disagree": 0}, "mean_difference": 0.557, "mean_absolute_difference_as_percent_of_the_mean_size": 91.8, "mean_absolute_difference_in_changes_between_members_as_percent_of_their_mean_size": 60.9}}}, {"quantity": "the adsorption energy, in eV", "methods_and_checks": ["Plane-wave PAW DFT on slabs in the DFT code, with no zero-point terms. A learned potential proposed the structures, r²SCAN+rVV10 converged them, and any other method is a single point on those. Where 17 saddles from the same search were set against experiments, mostly for small molecules on silicon and metals, r²SCAN+rVV10's energy from the gas was off by 0.38 eV on average (70% of their mean size), and too low in 16. Against seven measured activation energies of eliminations from silanes, halodisilanes and germanes in the gas, r²SCAN+rVV10 with zero-point terms was off by 0.18 eV on average (8%), and missed our mark on the changes between like reactions (0.28 eV off, or about 100% of their mean size). On those molecules ωB97M-V (7%) and CCSD(T) (5%) met our marks. The highest step of one atom's removal didn't predict the measured activation energies of eight whole etches of Si and SiO₂, and missed our mark. Three of those, all by halogens or their atoms, had a stage for which no path to a stable product was found, and the other five were off by 0.8 eV on average (about 80%). RPBE has no dispersion term, so can put a state that dispersion binds, as it does a large adsorbed molecule, far too high. The methods' agreement is therefore also counted without it. A value “on a cluster” is a hybrid's on the slab, corrected to the named method on a cluster that is cut from it, and so isn't independent of that hybrid's."], "members": [{"member": "HF", "note": "Its own record lists a doubt.", "CCSD(T) on a cluster": -0.45, "HSE06-D3(BJ)": -0.48, "rev-vdW-DF2": -0.48, "RPBE": -0.02, "ωB97M-V": -0.5}, {"member": "H₂O", "note": "Its own record lists a doubt.", "r²SCAN+rVV10": -0.8, "CCSD(T) on a cluster": -0.66, "HSE06-D3(BJ)": -0.68, "rev-vdW-DF2": -0.67, "RPBE": 0.05, "ωB97M-V": -0.73}, {"member": "none", "note": "Its own record lists a doubt.", "r²SCAN+rVV10": -0.24, "CCSD(T) on a cluster": -0.19, "HSE06-D3(BJ)": -0.19, "rev-vdW-DF2": -0.19, "RPBE": 0.04, "ωB97M-V": -0.21}]}, {"quantity": "the reaction energy, in eV", "methods_and_checks": ["Plane-wave PAW DFT on slabs in the DFT code, with no zero-point terms. A learned potential proposed the structures, r²SCAN+rVV10 converged them, and any other method is a single point on those. Where 17 saddles from the same search were set against experiments, mostly for small molecules on silicon and metals, r²SCAN+rVV10's energy from the gas was off by 0.38 eV on average (70% of their mean size), and too low in 16. Against seven measured activation energies of eliminations from silanes, halodisilanes and germanes in the gas, r²SCAN+rVV10 with zero-point terms was off by 0.18 eV on average (8%), and missed our mark on the changes between like reactions (0.28 eV off, or about 100% of their mean size). On those molecules ωB97M-V (7%) and CCSD(T) (5%) met our marks. The highest step of one atom's removal didn't predict the measured activation energies of eight whole etches of Si and SiO₂, and missed our mark. Three of those, all by halogens or their atoms, had a stage for which no path to a stable product was found, and the other five were off by 0.8 eV on average (about 80%). RPBE has no dispersion term, so can put a state that dispersion binds, as it does a large adsorbed molecule, far too high. The methods' agreement is therefore also counted without it. A value “on a cluster” is a hybrid's on the slab, corrected to the named method on a cluster that is cut from it, and so isn't independent of that hybrid's. A relay comes back unchanged, so it can't change this energy. Any differences here only show which forms of the surface and the product each case's search found."], "members": [{"member": "HF", "note": "Its own record lists a doubt.", "r²SCAN+rVV10": -1.04, "CCSD(T) on a cluster": -0.93, "HSE06-D3(BJ)": -0.86, "rev-vdW-DF2": -1.0, "RPBE": -0.87, "ωB97M-V": -0.96}, {"member": "H₂O", "note": "Its own record lists a doubt.", "r²SCAN+rVV10": -1.04, "CCSD(T) on a cluster": -0.93, "HSE06-D3(BJ)": -0.86, "rev-vdW-DF2": -1.0, "RPBE": -0.87, "ωB97M-V": -0.96}, {"member": "none", "note": "Its own record lists a doubt.", "r²SCAN+rVV10": -1.04, "CCSD(T) on a cluster": -0.93, "HSE06-D3(BJ)": -0.86, "rev-vdW-DF2": -1.0, "RPBE": -0.87, "ωB97M-V": -0.96}], "agreement": {"margin": 0.03, "all methods but CCSD(T) on a cluster and RPBE": {"on_each_member's_sign": {"agree": 3, "disagree": 0}, "on_each_pair's_order": {"agree": 0, "disagree": 0, "too_close_to_tell": 3}}, "all methods": {"on_each_member's_sign": {"agree": 3, "disagree": 0}, "on_each_pair's_order": {"agree": 0, "disagree": 0, "too_close_to_tell": 3}}, "HSE06-D3(BJ) against r²SCAN+rVV10": {"on_each_member's_sign": {"agree": 3, "disagree": 0}, "on_each_pair's_order": {"agree": 0, "disagree": 0, "too_close_to_tell": 3}, "mean_difference": 0.18, "mean_absolute_difference_as_percent_of_the_mean_size": 17.3, "mean_absolute_difference_in_changes_between_members_as_percent_of_their_mean_size": null}, "rev-vdW-DF2 against r²SCAN+rVV10": {"on_each_member's_sign": {"agree": 3, "disagree": 0}, "on_each_pair's_order": {"agree": 0, "disagree": 0, "too_close_to_tell": 3}, "mean_difference": 0.04, "mean_absolute_difference_as_percent_of_the_mean_size": 3.8, "mean_absolute_difference_in_changes_between_members_as_percent_of_their_mean_size": null}, "ωB97M-V against r²SCAN+rVV10": {"on_each_member's_sign": {"agree": 3, "disagree": 0}, "on_each_pair's_order": {"agree": 0, "disagree": 0, "too_close_to_tell": 3}, "mean_difference": 0.08, "mean_absolute_difference_as_percent_of_the_mean_size": 7.7, "mean_absolute_difference_in_changes_between_members_as_percent_of_their_mean_size": null}, "CCSD(T) on a cluster against r²SCAN+rVV10": {"on_each_member's_sign": {"agree": 3, "disagree": 0}, "on_each_pair's_order": {"agree": 0, "disagree": 0, "too_close_to_tell": 3}, "mean_difference": 0.11, "mean_absolute_difference_as_percent_of_the_mean_size": 10.6, "mean_absolute_difference_in_changes_between_members_as_percent_of_their_mean_size": null}, "RPBE against r²SCAN+rVV10": {"on_each_member's_sign": {"agree": 3, "disagree": 0}, "on_each_pair's_order": {"agree": 0, "disagree": 0, "too_close_to_tell": 3}, "mean_difference": 0.17, "mean_absolute_difference_as_percent_of_the_mean_size": 16.3, "mean_absolute_difference_in_changes_between_members_as_percent_of_their_mean_size": null}}}]}